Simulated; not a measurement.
{"formula": "NbRhZn2", "space_group": "Pmmn", "property": "orbital make-up of the electronic states", "method": {"name": "r²SCAN, with Löwdin's projections of the states", "program": "our DFT code", "known_error": "In our tests on 61 crystals, our DFT code and VASP agreed within 0.05 eV on a centre and 1 point on a share nine times in ten, but another choice of orbitals often changes a share by 10 to 60% of itself, and typically moves a centre by 0.1 eV, or by 0.3 for an early metal's d and 0.7 for a metal's p."}, "notes": ["Our DFT code projects the states on free atoms' orbitals, made orthogonal by Löwdin's method, and our own script averages over energy, so counts and shares are approximate.", "A shell's centre is the mean energy of the middle 80% of its filled states, over all its element's atoms, and its marks are the means around their 10% and 90% points. Its count includes its share of the bonds, so a formally empty shell has one too.", "In our tests against measurement (in arXiv:1505.05245 and arXiv:2007.11150), r²SCAN put the d states of Zn and Cd 1.6 to 3.2 eV too high.", "Energies are from the Fermi level, and states are counted down to −12 eV, or −17 for Nb 4d and Zn 3d. A shell may have gaps between its marks, so its centre is a mean and needn't be a level. Weight in a distant band can pull a mark far out, and the centre too.", "Densities of states are of both spins, and are converged to about 5%, except beside narrow peaks and in dips. Those at the Fermi level are averaged over about 0.1 eV, so beside a steep edge they take in its tail.", "The rest of the states lies in shells that aren't named, such as most elements' outer s, or in no orbital, as between the atoms. Most metals' empty p shells aren't projected on, so their neighbours' counts and shares take in part of that weight."], "values": {"filled_shells": {"Nb 4d": {"electrons_per_atom": 4.6, "centre_eV": -2.69, "lower_mark_eV": -6.0, "upper_mark_eV": -0.6}, "Rh 4d": {"electrons_per_atom": 8.4, "centre_eV": -3.38, "lower_mark_eV": -5.2, "upper_mark_eV": -1.8}, "Zn 3d": {"electrons_per_atom": 9.9, "centre_eV": -7.73, "lower_mark_eV": -8.2, "upper_mark_eV": -7.1}}, "states_at_the_fermi_level_per_eV_per_atom": 0.27, "mean_states_per_eV_per_atom_in_ranges_from_the_fermi_level": {"−1.5 to 0 eV": 0.51, "−0.3 to 0 eV": 0.27, "0 to 0.3 eV": 0.41, "0 to 1.5 eV": 0.74}, "shares_at_the_fermi_level_percent": {"Nb 4d": 59, "Rh 4d": 18, "Zn 3d": 2, "the rest": 21}, "states_at_the_fermi_level_per_eV_per_atom_of_its_element": {"Nb 4d": 0.65, "Rh 4d": 0.19, "Zn 3d": 0.01}}, "structure": {"origin_choice": 2, "cell": {"a": 4.329, "b": 5.563, "c": 4.94}, "sites": [["Nb", "2a", 0.25, 0.25, 0.0988], ["Rh", "2b", 0.25, 0.75, 0.1829], ["Zn", "4e", 0.25, 0.5076, 0.6369]], "relaxed_in": "r²SCAN", "starting_structure": "a calculated one from the Alexandria database"}, "ground_state": {"method": "r²SCAN", "program": "our DFT code", "energy_above_hull_meV_per_atom": 102, "magnetic_order": "none"}, "notes_on_the_results": {"notes": ["Within 1.5 eV of the Fermi level the density of states, per eV and atom and averaged over about 0.1 eV, is highest (1.07) at +0.75 eV. It stays above half of that from +0.23 to +1.38 eV. Within 1.5 eV of the Fermi level it is lowest (0.25) at −0.35 eV."]}, "run_times": {"this_property": ["Our DFT code, r²SCAN single point with density of states (8 atoms, 392 k-points, 2,340-point k-mesh for the density of states): 36 s on 16 vCPUs (Intel Xeon)."]}}